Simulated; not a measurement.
{"series": "Crystals in Fd-3m with 4 Ir and 2 X in the primitive cell: Hall coefficients", "what_changes": "the element X, and at times its site or the structure's type", "about": "These values are gathered from the members' own records, and the series may have further members that aren't given here. A pair of members is compared in the methods that have both. The methods disagree on it if two put it in opposite orders, each by more than any stated margin, and it's otherwise too close to tell if one is within that margin. Signs are counted likewise. A percentage is null where the mean size is within the margin. Agreement between methods doesn't show that they're right.", "quantities": [{"quantity": "the mean weak-field Hall coefficient at 295 K, for equal mean free paths, in 1e-10 m³/C", "methods_and_checks": ["Plane-wave PAW DFT, on perfect crystals at zero pressure, some of which may really be disordered, or stable only at another pressure or temperature. The main method is r²SCAN. Every method takes the main one's 0 K lattice. The transport is semiclassical, and the scattering isn't calculated: all states are assumed to have equal paths. The mean is a third of the Hall tensor's trace, and is negative for electrons. Our Hall coefficients missed their lab check, which was fixed beforehand for equal paths. In 15 nonmagnetic compounds at room temperature, two of them silicides and none an aluminide, the main method's differed from the measured ones by a median 59%, with one sign wrong, and 5 of 14 elements' signs were wrong too. For equal times the compounds' differed by 57%, with no sign wrong. With the phonons' own scattering they differed by 39%, with no sign wrong, in the 14 that gave a value. Most of the measurements are of films or were read off figures, and three doubtful ones were left out. Other studies of three of our worst misses, which we looked for only afterwards, differ from those used by up to tenfold and lie nearer to ours, so these figures may overstate our errors up to twofold."], "members": [{"member": "ScIr2 (Fd-3m)", "note": "In HSE06 the program warned of a possible lower state, with a gap or unpaired spins, though true metals can get that warning too. None was searched for. Its lattice has imaginary harmonic phonons at 295 K in r²SCAN, of up to 6.2i meV. Whether the real crystal keeps this structure wasn't calculated. The mean Hall coefficient's sign depends on the scattering: r²SCAN's for equal paths is the opposite of that for equal times, and so may be wrong.", "r²SCAN": 4.73, "PBEsol": 4.25, "LAK": 4.71, "HSE06": 4.9, "r²SCAN with spin–orbit coupling": -1.14}, {"member": "YIr2 (Fd-3m)", "note": "In HSE06 the program warned of a possible lower state, with a gap or unpaired spins, though true metals can get that warning too. None was searched for. The mean Hall coefficient's sign depends on the scattering: r²SCAN's for equal paths is the opposite of that for equal times, and so may be wrong.", "r²SCAN": 6.39, "PBEsol": 5.42, "LAK": 6.21, "HSE06": 6.19, "r²SCAN with spin–orbit coupling": -0.202}, {"member": "LaIr2 (Fd-3m)", "note": "In HSE06 the program warned of a possible lower state, with a gap or unpaired spins, though true metals can get that warning too. None was searched for. In r²SCAN its bands' parts of the mean Hall coefficient for equal paths nearly cancel, so unequal scattering could change even its sign.", "r²SCAN": -3.09, "PBEsol": -2.82, "LAK": -6.07, "HSE06": -3.79, "r²SCAN with spin–orbit coupling": -3.12}, {"member": "LuIr2 (Fd-3m)", "note": "In HSE06 the program warned of a possible lower state, with a gap or unpaired spins, though true metals can get that warning too. None was searched for. The mean Hall coefficient's sign depends on the scattering: r²SCAN's for equal paths is the opposite of that for equal times, and so may be wrong. In r²SCAN its bands' parts of the mean Hall coefficient for equal paths nearly cancel, so unequal scattering could change even its sign.", "r²SCAN": 4.18, "PBEsol": 3.48, "LAK": 3.69, "HSE06": 4.3, "r²SCAN with spin–orbit coupling": 0.292}], "agreement": {"margin": 0.05, "all methods": {"on_each_member's_sign": {"agree": 2, "disagree": 2}, "on_each_pair's_order": {"agree": 4, "disagree": 2}}, "PBEsol against r²SCAN": {"on_each_member's_sign": {"agree": 4, "disagree": 0}, "on_each_pair's_order": {"agree": 6, "disagree": 0}, "mean_difference": -0.47, "mean_absolute_difference_as_percent_of_the_mean_size": 13.2, "mean_absolute_difference_in_changes_between_members_as_percent_of_their_mean_size": 13.6}, "LAK against r²SCAN": {"on_each_member's_sign": {"agree": 4, "disagree": 0}, "on_each_pair's_order": {"agree": 6, "disagree": 0}, "mean_difference": -0.918, "mean_absolute_difference_as_percent_of_the_mean_size": 20.0, "mean_absolute_difference_in_changes_between_members_as_percent_of_their_mean_size": 31.7}, "HSE06 against r²SCAN": {"on_each_member's_sign": {"agree": 4, "disagree": 0}, "on_each_pair's_order": {"agree": 6, "disagree": 0}, "mean_difference": -0.152, "mean_absolute_difference_as_percent_of_the_mean_size": 6.5, "mean_absolute_difference_in_changes_between_members_as_percent_of_their_mean_size": 10.1}, "r²SCAN with spin–orbit coupling against r²SCAN": {"on_each_member's_sign": {"agree": 2, "disagree": 2}, "on_each_pair's_order": {"agree": 4, "disagree": 2}, "mean_difference": -4.09, "mean_absolute_difference_as_percent_of_the_mean_size": 89.1, "mean_absolute_difference_in_changes_between_members_as_percent_of_their_mean_size": 74.7}}}, {"quantity": "the mean weak-field Hall coefficient at 295 K, for equal relaxation times, in 1e-10 m³/C", "methods_and_checks": ["Plane-wave PAW DFT, on perfect crystals at zero pressure, some of which may really be disordered, or stable only at another pressure or temperature. The main method is r²SCAN. Every method takes the main one's 0 K lattice. The transport is semiclassical, and the scattering isn't calculated: all states are assumed to have equal times. The mean is a third of the Hall tensor's trace, and is negative for electrons. Our Hall coefficients missed their lab check, which was fixed beforehand for equal paths. In 15 nonmagnetic compounds at room temperature, two of them silicides and none an aluminide, the main method's differed from the measured ones by a median 59%, with one sign wrong, and 5 of 14 elements' signs were wrong too. For equal times the compounds' differed by 57%, with no sign wrong. With the phonons' own scattering they differed by 39%, with no sign wrong, in the 14 that gave a value. Most of the measurements are of films or were read off figures, and three doubtful ones were left out. Other studies of three of our worst misses, which we looked for only afterwards, differ from those used by up to tenfold and lie nearer to ours, so these figures may overstate our errors up to twofold."], "members": [{"member": "ScIr2 (Fd-3m)", "note": "In HSE06 the program warned of a possible lower state, with a gap or unpaired spins, though true metals can get that warning too. None was searched for. Its lattice has imaginary harmonic phonons at 295 K in r²SCAN, of up to 6.2i meV. Whether the real crystal keeps this structure wasn't calculated. The mean Hall coefficient's sign depends on the scattering: r²SCAN's for equal paths is the opposite of that for equal times, and so may be wrong.", "r²SCAN": -5.45, "PBEsol": -5.26, "LAK": -6.66, "HSE06": -5.96, "r²SCAN with spin–orbit coupling": -15.1}, {"member": "YIr2 (Fd-3m)", "note": "In HSE06 the program warned of a possible lower state, with a gap or unpaired spins, though true metals can get that warning too. None was searched for. The mean Hall coefficient's sign depends on the scattering: r²SCAN's for equal paths is the opposite of that for equal times, and so may be wrong.", "r²SCAN": -1.24, "PBEsol": -3.14, "LAK": -2.27, "HSE06": -2.12, "r²SCAN with spin–orbit coupling": -15.9}, {"member": "LaIr2 (Fd-3m)", "note": "In HSE06 the program warned of a possible lower state, with a gap or unpaired spins, though true metals can get that warning too. None was searched for. In r²SCAN its bands' parts of the mean Hall coefficient for equal paths nearly cancel, so unequal scattering could change even its sign.", "r²SCAN": -6.58, "PBEsol": -6.0, "LAK": -11.2, "HSE06": -8.64, "r²SCAN with spin–orbit coupling": -11.7}, {"member": "LuIr2 (Fd-3m)", "note": "In HSE06 the program warned of a possible lower state, with a gap or unpaired spins, though true metals can get that warning too. None was searched for. The mean Hall coefficient's sign depends on the scattering: r²SCAN's for equal paths is the opposite of that for equal times, and so may be wrong. In r²SCAN its bands' parts of the mean Hall coefficient for equal paths nearly cancel, so unequal scattering could change even its sign.", "r²SCAN": -2.17, "PBEsol": -3.64, "LAK": -3.19, "HSE06": -2.75, "r²SCAN with spin–orbit coupling": -10.6}], "agreement": {"margin": 0.05, "all methods": {"on_each_member's_sign": {"agree": 4, "disagree": 0}, "on_each_pair's_order": {"agree": 2, "disagree": 4}}, "PBEsol against r²SCAN": {"on_each_member's_sign": {"agree": 4, "disagree": 0}, "on_each_pair's_order": {"agree": 6, "disagree": 0}, "mean_difference": -0.65, "mean_absolute_difference_as_percent_of_the_mean_size": 26.8, "mean_absolute_difference_in_changes_between_members_as_percent_of_their_mean_size": 47.2}, "LAK against r²SCAN": {"on_each_member's_sign": {"agree": 4, "disagree": 0}, "on_each_pair's_order": {"agree": 6, "disagree": 0}, "mean_difference": -1.97, "mean_absolute_difference_as_percent_of_the_mean_size": 51.0, "mean_absolute_difference_in_changes_between_members_as_percent_of_their_mean_size": 56.9}, "HSE06 against r²SCAN": {"on_each_member's_sign": {"agree": 4, "disagree": 0}, "on_each_pair's_order": {"agree": 6, "disagree": 0}, "mean_difference": -1.01, "mean_absolute_difference_as_percent_of_the_mean_size": 26.1, "mean_absolute_difference_in_changes_between_members_as_percent_of_their_mean_size": 25.6}, "r²SCAN with spin–orbit coupling against r²SCAN": {"on_each_member's_sign": {"agree": 4, "disagree": 0}, "on_each_pair's_order": {"agree": 2, "disagree": 4}, "mean_difference": -9.46, "mean_absolute_difference_as_percent_of_the_mean_size": 245.2, "mean_absolute_difference_in_changes_between_members_as_percent_of_their_mean_size": 154.6}}}, {"quantity": "the transverse magnetoresistance at 295 K, in 10 T and for a path of 10 nm, in %", "methods_and_checks": ["Plane-wave PAW DFT, on perfect crystals at zero pressure, some of which may really be disordered, or stable only at another pressure or temperature. The main method is r²SCAN. Every method takes the main one's 0 K lattice. The transport is semiclassical, and the scattering isn't calculated: all states are assumed to have equal paths. It's a mean over three axes at right angles, and has no lab check."], "members": [{"member": "ScIr2 (Fd-3m)", "note": "In HSE06 the program warned of a possible lower state, with a gap or unpaired spins, though true metals can get that warning too. None was searched for. Its lattice has imaginary harmonic phonons at 295 K in r²SCAN, of up to 6.2i meV. Whether the real crystal keeps this structure wasn't calculated.", "r²SCAN": 4.4, "PBEsol": 4.6, "LAK": 4.2, "HSE06": 4.2, "r²SCAN with spin–orbit coupling": 2.1}, {"member": "YIr2 (Fd-3m)", "note": "In HSE06 the program warned of a possible lower state, with a gap or unpaired spins, though true metals can get that warning too. None was searched for.", "r²SCAN": 4.7, "PBEsol": 4.8, "LAK": 4.5, "HSE06": 4.6, "r²SCAN with spin–orbit coupling": 2.3}, {"member": "LaIr2 (Fd-3m)", "note": "In HSE06 the program warned of a possible lower state, with a gap or unpaired spins, though true metals can get that warning too. None was searched for.", "r²SCAN": 2.8, "PBEsol": 3.0, "LAK": 2.8, "HSE06": 2.7, "r²SCAN with spin–orbit coupling": 2.2}, {"member": "LuIr2 (Fd-3m)", "note": "In HSE06 the program warned of a possible lower state, with a gap or unpaired spins, though true metals can get that warning too. None was searched for.", "r²SCAN": 4.7, "PBEsol": 4.8, "LAK": 4.9, "HSE06": 4.8, "r²SCAN with spin–orbit coupling": 2.0}], "agreement": {"margin": 0.01, "all methods": {"on_each_member's_sign": {"agree": 4, "disagree": 0}, "on_each_pair's_order": {"agree": 2, "disagree": 4}}, "PBEsol against r²SCAN": {"on_each_member's_sign": {"agree": 4, "disagree": 0}, "on_each_pair's_order": {"agree": 5, "disagree": 0, "too_close_to_tell": 1}, "mean_difference": 0.15, "mean_absolute_difference_as_percent_of_the_mean_size": 3.6, "mean_absolute_difference_in_changes_between_members_as_percent_of_their_mean_size": 6.7}, "LAK against r²SCAN": {"on_each_member's_sign": {"agree": 4, "disagree": 0}, "on_each_pair's_order": {"agree": 5, "disagree": 0, "too_close_to_tell": 1}, "mean_difference": -0.05, "mean_absolute_difference_as_percent_of_the_mean_size": 3.6, "mean_absolute_difference_in_changes_between_members_as_percent_of_their_mean_size": 23.3}, "HSE06 against r²SCAN": {"on_each_member's_sign": {"agree": 4, "disagree": 0}, "on_each_pair's_order": {"agree": 5, "disagree": 0, "too_close_to_tell": 1}, "mean_difference": -0.075, "mean_absolute_difference_as_percent_of_the_mean_size": 3.0, "mean_absolute_difference_in_changes_between_members_as_percent_of_their_mean_size": 15.0}, "r²SCAN with spin–orbit coupling against r²SCAN": {"on_each_member's_sign": {"agree": 4, "disagree": 0}, "on_each_pair's_order": {"agree": 2, "disagree": 3, "too_close_to_tell": 1}, "mean_difference": -2.0, "mean_absolute_difference_as_percent_of_the_mean_size": 48.2, "mean_absolute_difference_in_changes_between_members_as_percent_of_their_mean_size": 106.7}}}]}